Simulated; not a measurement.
{"reaction": "SiMeF3 → SiMeF2 + F", "what": "Loss of F from trifluoro(methyl)silane as a radical, in the gas", "ligands": {"Me": "methyl"}, "about": "Each species is calculated as one uncharged molecule in vacuum, in its lowest form found, whatever its form in a real solid, liquid or vapour. Molecules are chosen to fill series, and some have never been made.", "series": ["Loss of F from MMeF3 as a radical, in the gas", "Loss of X from SiMeX3 as a radical, in the gas", "Loss of F from SiF3Z as a radical, in the gas", "Loss of F from SiFₙMe₄₋ₙ as a radical, in the gas"], "method": {"program": "The DFT code, in Gaussian basis sets, with all electrons and scalar relativity (X2C).", "structures": "Shapes, conformers and spins were searched with the learned potential OrbMol-v2. The lowest few of each spin were then relaxed in PBE0-D3(BJ), which also gave the harmonic vibrations. That used x2c-TZVPPall on C and H, and the energies' basis on other atoms.", "energies": "Single points on those structures, each with a search for lower electronic states, in x2c-TZVPPall (quadruple zeta from K on) with added diffuse functions, and with no counterpoise correction. Open shells are unrestricted, and so is a singlet where that lowers it. Each species has the spin that is lowest in ωB97M-V, which is the main method. ωB97M(2) is a double hybrid.", "CCSD(T)": "On restricted Hartree–Fock orbitals, in x2c-TZVPPall, plus MP2's change on going to x2c-QZVPPall with added diffuse functions. Hf to Hg instead have cc-pwCVTZ-PP and cc-pwCVQZ-PP, with core potentials. The valence is correlated, with any shells just under it, and the rest is frozen. It isn't extrapolated to a complete basis.", "thermal_terms": "An ideal gas at 1 bar, of rigid rotors with PBE0-D3(BJ)'s unscaled harmonic vibrations. The entropy of modes under about 100 cm⁻¹ is damped by Grimme's formula. Only one conformer counts, so entropies and free energies of floppy molecules are rough. All the methods share these terms, and the spin–orbit shift.", "charges_and_bond_orders": "Intrinsic charges and spin populations come from the DFT code's own form of intrinsic atomic orbitals, and bond orders are Wiberg–Mayer indices in similar orbitals.", "spin_orbit_coupling": "Only degenerate radicals' first-order lowering is counted, from their PBE0 orbitals, or for a free atom from the DFT code's built-in PBE atom."}, "check_against_measurements": "On 36 measured main-group bond enthalpies (nearly all to H, halogens or alkyls, and none of them to Ga or In), ωB97M-V is off by a mean of 10 kJ/mol (3.1%), and passes the marks that were set beforehand. Its changes between like molecules are 18% off, and 40 of the 40 clear ones have the right sign. The other methods' mean errors are PBE0-D3(BJ) 4.7% on 39, r²SCAN-D4 5.4% on 39, ωB97M(2) 3.3%, CCSD(T) 3.3% on 38. Cases that the two ωB97M functionals were probably fitted to don't count for those.", "check_of_the_search": "Of 139 random reactions that were searched again, with 2.5 times the effort and other random starts, 0 of 263 species and 2 of 32 saddles came out over 4 kJ/mol lower. The largest fall in a barrier was 41 kJ/mol (13%). The reaction enthalpies moved by a mean of 0.1 kJ/mol (0.04%). That leaves out 1 whose repeat hadn't ended.", "products_less_reactants": {"enthalpy_at_298_K_kJ_per_mol": {"ωB97M-V": 686.5, "PBE0-D3(BJ)": 658.4, "r²SCAN-D4": 669.1, "ωB97M(2)": 682.3, "CCSD(T)": 689.4}, "agreement": "The 5 values agree on its sign. They span 31 kJ/mol, or 5% of ωB97M-V's.", "its_parts_kJ_per_mol": {"ωB97M-V electronic energy": 694.9, "spin–orbit shift": -1.7, "PBE0-D3(BJ) zero-point energy": -11.1, "heating to 298 K": 4.4}, "PBE0-D3(BJ)_entropy_at_298_K_J_per_mol_K": 155, "ωB97M-V_Gibbs_energy_at_1_bar_kJ_per_mol": {"298 K": 640, "500 K": 609, "700 K": 577}, "D3(BJ)_dispersion's_part_of_PBE0's_value_kJ_per_mol": 1.4}, "the_broken_bond_in_PBE0-D3(BJ)": {"ligand": "F", "distances_Å": {"Si–F": 1.579}, "bond_order": 0.68, "relaxed_force_constant_N_per_m": 570, "ligand's_intrinsic_charge_e": -0.55, "ligand's_Bader_charge_e": -0.85, "electronic_energy_to_part_the_unrelaxed_fragments_kJ_per_mol": 670, "their_relaxation_afterwards_kJ_per_mol": {"the rest": -4, "the ligand": 0}}, "ceilings_on_the_rate": {"method": "A rough ceiling, as no path was searched: the equilibrium constant, times the rate at which the two products would rejoin if every collision of hard spheres 5 Å across did so, and at most kT/h. A barrier to rejoining, a change of spin or the need to line up makes the real rate lower, perhaps by powers of ten. It's the forward rate alone, in the high-pressure limit, so a small molecule at a reactor's pressure can be far slower, and a surface far faster. The rates aren't checked against measurements, and an error of 10 kJ/mol changes one 8-fold at 300 °C. The methods share their entropies, whose error can be tenfold too, and isn't in the spread.", "200 °C": {"log10_of_the_rate_per_s": {"ωB97M-V": -57.7, "PBE0-D3(BJ)": -54.6, "r²SCAN-D4": -55.7, "ωB97M(2)": -57.2, "CCSD(T)": -58.0}, "spread_across_methods_in_powers_of_ten": 3.4, "in_ωB97M-V": {"set_by": "the products' parting", "ΔH_kJ_per_mol": 688, "log10_of_the_prefactor_of_exp(−ΔH/RT)_per_s": 18.2}}, "300 °C": {"log10_of_the_rate_per_s": {"ωB97M-V": -44.5, "PBE0-D3(BJ)": -41.9, "r²SCAN-D4": -42.9, "ωB97M(2)": -44.1, "CCSD(T)": -44.7}, "spread_across_methods_in_powers_of_ten": 2.8, "in_ωB97M-V": {"set_by": "the products' parting", "ΔH_kJ_per_mol": 688, "log10_of_the_prefactor_of_exp(−ΔH/RT)_per_s": 18.2}}, "400 °C": {"log10_of_the_rate_per_s": {"ωB97M-V": -35.2, "PBE0-D3(BJ)": -33.0, "r²SCAN-D4": -33.8, "ωB97M(2)": -34.9, "CCSD(T)": -35.4}, "spread_across_methods_in_powers_of_ten": 2.4, "in_ωB97M-V": {"set_by": "the products' parting", "ΔH_kJ_per_mol": 688, "log10_of_the_prefactor_of_exp(−ΔH/RT)_per_s": 18.2}}}, "species": [{"species": "SiMeF3", "name": "trifluoro(methyl)silane", "formula": "CH3F3Si", "spin": "singlet", "starts_relaxed": {"by the learned potential": 16, "by DFT, until clearly higher": 3}, "in_PBE0-D3(BJ)": {"bonds_to_the_centre": [{"ligand": "Me", "count": 1, "distances_Å": {"Si–C": 1.827}, "bond_order": 0.87, "relaxed_force_constant_N_per_m": 335, "ligand's_intrinsic_charge_e": -0.29}, {"ligand": "F", "count": 3, "distances_Å": {"Si–F": 1.579}, "bond_order": 0.68, "relaxed_force_constant_N_per_m": 570, "ligand's_intrinsic_charge_e": -0.55}], "angles_degrees": {"C–Si–F": [112], "F–Si–F": [107]}, "centre's_charge_e": {"intrinsic": 1.95, "Bader": 3.21}, "dipole_moment_D": 2.43, "highest_filled_level_eV": -10.46, "orbital_gap_eV": 10.09, "zero_point_energy_kJ_per_mol": 121.4, "entropy_at_298_K_J_per_mol_K": 315, "strongest_harmonic_infrared_bands_[cm⁻¹,km/mol]": [[322, 29], [380, 61], [901, 182], [979, 450], [1300, 48]], "atoms_Å": "Si 0.000 0.000 0.000; C -1.111 0.527 1.351; H -1.579 -0.339 1.821; H -1.898 1.178 0.967; H -0.553 1.073 2.113; F 0.693 1.232 -0.702; F 1.152 -0.944 0.524; F -0.777 -0.795 -1.121"}}, {"species": "SiMeF2", "name": "difluoro(methyl)silicon", "formula": "CH3F2Si", "spin": "doublet", "⟨S²⟩_in_ωB97M-V": 0.751, "starts_relaxed": {"by the learned potential": 24, "by DFT, until clearly higher": 3}, "in_PBE0-D3(BJ)": {"bonds_to_the_centre": [{"ligand": "Me", "count": 1, "distances_Å": {"Si–C": 1.859}, "bond_order": 0.92, "relaxed_force_constant_N_per_m": 276, "ligand's_intrinsic_charge_e": -0.27}, {"ligand": "F", "count": 2, "distances_Å": {"Si–F": 1.598}, "bond_order": 0.7, "relaxed_force_constant_N_per_m": 509, "ligand's_intrinsic_charge_e": -0.55}], "angles_degrees": {"C–Si–F": [109], "F–Si–F": [106]}, "centre's_charge_e": {"intrinsic": 1.38, "Bader": 2.36}, "centre's_intrinsic_spin_population": 0.79, "dipole_moment_D": 2.19, "highest_filled_level_eV": -6.55, "orbital_gap_eV": 4.07, "zero_point_energy_kJ_per_mol": 110.3, "entropy_at_298_K_J_per_mol_K": 311, "strongest_harmonic_infrared_bands_[cm⁻¹,km/mol]": [[326, 18], [777, 64], [867, 139], [919, 173], [1257, 19]], "atoms_Å": "Si 0.000 0.000 0.000; C 0.975 -1.160 -1.077; H 1.967 -0.754 -1.275; H 0.445 -1.286 -2.025; H 1.080 -2.132 -0.595; F -1.468 -0.598 0.204; F -0.189 1.385 -0.775"}}, {"species": "F", "name": "fluorine atom", "formula": "F", "smiles": "[F]", "spin": "doublet", "⟨S²⟩_in_ωB97M-V": 0.752}], "run_times": ["search over shapes, conformers and spins, with the learned potential OrbMol-v2, 2 runs (7 to 8 atoms): 16 to 19 s each on 4 vCPUs (AMD EPYC).", "PBE0-D3(BJ) relaxations and vibrations, in the DFT code, 3 runs (1 to 8 atoms): 4 to 89 s each on 4 vCPUs (AMD EPYC).", "single points in four functionals, with PBE0's charges and bond orders, in the DFT code, 3 runs (1 to 8 atoms): 3 to 55 s each on 4 vCPUs (AMD EPYC).", "CCSD(T) in a triple-zeta basis, and MP2 in a quadruple-zeta one, in the DFT code, 2 runs (7 to 8 atoms): 37 to 39 s each on 8 vCPUs (AMD EPYC).", "CCSD(T) in a triple-zeta basis, and MP2 in a quadruple-zeta one, in the DFT code (1 atoms): 4 s on 4 vCPUs (AMD EPYC).", "PBE0-D3(BJ) single points of the two unrelaxed fragments, in the DFT code (7 atoms): 6 s on 4 vCPUs (AMD EPYC)."]}